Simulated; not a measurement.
{"formula": "Ca6BiSb3", "space_group": "Cmc2_1", "property": "band gap under pressure", "method": {"name": "r²SCAN+rVV10, from cells of slightly less and more volume with the shape and atoms relaxed, at 0 K", "program": "dft", "known_error": "In our tests of r²SCAN on nine mostly stiff crystals without moments, the gap's dE/d ln V was on average 1.0 eV from the measured one and its dE/dP 7 meV per GPa, though a soft crystal's error per GPa can be many times that."}, "notes": ["The slopes leave out spin–orbit coupling, which can change them.", "The remaining notes are on the crystal's structure and ground state.", "Without spin–orbit coupling, the gap in r²SCAN+rVV10 of a compound of Pb, Bi or Po can be far wider than the real one, as it is in PbTe and Bi₂Te₃.", "With spin–orbit coupling a gap in r²SCAN+rVV10 is usually too narrow, so it needn't be nearer the real one than the gap without."], "caution": "Some of these results are doubtful; see the notes after them.", "values": {"gap_slope_with_pressure_meV_per_GPa": 2.7, "gap_slope_with_log_volume_eV": -0.08, "least_direct_gap_slope_with_log_volume_eV": 0.31, "hydrostatic_bulk_modulus_GPa": 30.3}, "structure": {"cell": {"a": 11.861, "b": 15.3, "c": 7.883}, "sites": [["Ca", "4a", 0, 0.0109, 0], ["Ca", "4a", 0, 0.2221, 0.3629], ["Ca", "8b", 0.166, 0.4782, 0.4349], ["Ca", "8b", 0.1682, 0.2664, 0.9598], ["Bi", "4a", 0, 0.1644, 0.7288], ["Sb", "4a", 0, 0.399, 0.1588], ["Sb", "8b", 0.1945, 0.1091, 0.2223]], "relaxed_in": "r²SCAN+rVV10", "starting_structure": "a calculated one from the Alexandria database"}, "ground_state": {"method": "r²SCAN+rVV10", "program": "dft", "energy_above_hull_meV_per_atom": 94, "band_gap_eV": 1.04, "band_gap_with_spin_orbit_eV": 0.84, "magnetic_order": "none"}, "notes_on_the_results": {"notes": ["With 2% less and more volume (steps of 0.02 in ln V), and the shape and atoms relaxed, the pressure changes by +0.63 and −0.59 GPa, which is a bulk modulus of 30.3 GPa. Each 1% of volume changes a by 0.46%, b by 0.31% and c by 0.23%.", "The r²SCAN+rVV10 gap changes by +1 meV when squeezed and by −2 meV when stretched, so dE/d ln V is −0.08 eV and dE/dP is 2.7 meV per GPa.", "The least direct gap changes by −8 meV when squeezed and by +5 meV when stretched, so its dE/d ln V is 0.31 eV and its dE/dP is −10.3 meV per GPa.", "A small strain leads to a lower energy, so the structure may be unstable, and these results are for it with its symmetry kept.", "A slope of under 1 eV in the volume is within the method's error, so even its sign is unsure."]}, "run_times": {"this_property": ["r²SCAN+rVV10 relaxation in a fixed cell, 6 runs (20 atoms, 75 k-points): from 25 s (1 step) to 1.7 min (4 steps) on 16 vCPUs (Intel Xeon), summing to 5.9 min.", "r²SCAN+rVV10 single point with band energies, 3 runs (20 atoms): from 27 s (16 k-points, bands at 28 k-points) to 38 s (3×3×3 k-mesh, bands at 28 k-points) on 16 vCPUs (Intel Xeon), summing to 1.7 min.", "Together these used 2.0 vCPU-hours."]}}